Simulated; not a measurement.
{"formula": "LaY4Pd5", "space_group": "P4/mmm", "property": "optical response and colour of a metal", "method": {"name": "r²SCAN", "program": "dft", "known_error": "In our tests on 21 metals, its reflectance near 633 nm missed the measured one by 4 percentage points in the median, but by 19 to 28 in copper, TiN and AuAl₂, and in an earlier test by 38 in VN."}, "notes": ["The spectrum is that of independent particles, without local fields or spin–orbit coupling. The free electrons' damping isn't calculated, but taken as 0.1 eV. The transitions between bands are smeared by 0.1 eV, and their lifetimes, which would smooth peaks and dips, are left out.", "A reflectance is a flat surface's at normal incidence, and the colour is that of its mirror reflection in daylight. They and ε are means over polarisations. The film is free-standing and has that mean ε, and the sunlight is AM1.5G. The sphere is far smaller than the wavelength, and a value for a range is a mean over photon energy.", "r²SCAN misplaces the f levels of La, so the transitions from or to them are unreliable.", "The lowest plasmon is taken as the first energy at which ε₁ rises through zero with an ε₂ under 2, or under 5 if that zero is sharp. The strongest peak of energy loss can lie far higher. Over 8 eV ε₁ often grazes zero, so the plasmon can be many eV wide, and another zero could have counted. Its energy hasn't been tested against measurement."], "values": {"unscreened_plasma_energy_of_free_electrons_eV": 5.19, "least_unscreened_plasma_energy_over_polarisations_eV": 4.02, "polarisation_of_plasmon_and_onset": "across c", "lowest_plasmon_eV": 11.12, "interband_onset_eV": null, "reflectance_percent": {"450 nm": 39, "550 nm": 47, "633 nm": 56, "650 nm": 56}, "permittivity_at_633_nm": {"ε1": -5.2, "ε2": 12}, "interband_ε2": {"0.5 eV": 56, "0.75 eV": 14, "1 eV": 7.7, "1.25 eV": 10, "1.5 eV": 15, "2 eV": 11, "3 eV": 6.2, "5 eV": 9.5}, "plasmonic_quality_−ε1/ε2_at_633_nm": 0.44, "colour_CIELAB": {"L*": 75, "a*": 5, "b*": 12, "C*": 12}, "sunlight_absorbed_by_an_opaque_piece_percent": 40, "daylight_through_a_10_nm_film_percent": 43, "width_of_hyperbolic_range_eV": 0.0, "absorption_of_a_small_sphere_in_water_um2_per_um3": {"400 to 700 nm": 29, "700 to 1350 nm": 8.3}, "mean_interband_ε2_from_800_to_2500_nm": 15}, "structure": {"cell": {"a": 3.519, "c": 17.771}, "sites": [["La", "1a", 0, 0, 0], ["Y", "2g", 0, 0, 0.2066], ["Y", "2g", 0, 0, 0.4024], ["Pd", "1d", 0.5, 0.5, 0.5], ["Pd", "2h", 0.5, 0.5, 0.1148], ["Pd", "2h", 0.5, 0.5, 0.3055]], "relaxed_in": "r²SCAN", "starting_structure": "a calculated one from the Alexandria database"}, "ground_state": {"method": "r²SCAN", "program": "dft", "energy_above_hull_meV_per_atom": 43, "magnetic_order": "none"}, "notes_on_the_results": {"notes": ["The free electrons' plasma energy is 5.19 eV (5.7 across c and 4.0 along c). The plasmon is given for light polarised across c, where the crystal conducts best. That polarisation's ε₁ first rises through zero at 3.00 eV, but with an ε₂ of 6.4 that is too damped to count as a plasmon. The lowest zero that is sharp, or has little loss, is the plasmon at 11.12 eV.", "Up to 8 eV, the mean ε₂ of the transitions between bands has local peaks of 15 at 1.5 eV, 11 at 4.8 eV and 9.7 at 6.0 eV. For light polarised across c, the ε₂ of the transitions between bands is already over 1 at 0.3 eV, the lowest energy that is looked at, so no onset is given. A clear window, in which it stays under 1 just above the plasmon, is looked for only where the plasmon lies under 5 eV.", "Between 0.5 and 5 eV, a small sphere of it in water absorbs with its most prominent peak at 2.99 eV, where its cross-section for each volume is 38 μm² per μm³ and ε is −0.02 + 6.4i for the polarisation that absorbs most. By 5 eV that cross-section has risen further, to 50. The sphere's plasmon needs ε₁ near −3.5 and a small ε₂.", "From 4.91 eV to 5.10 eV, ε₁ is negative for one polarisation and positive for another, and that is the widest of several such stretches. But to count as hyperbolic it has to be larger in size than ε₂ in both, and no such range is 0.05 eV wide. Within that stretch it comes nearest at 5.01 eV, where ε is −0.77 + 9.4i across c and 0.80 + 9.7i along c."]}, "run_times": {"this_property": ["r²SCAN single point with independent-particle optics (10 atoms, 288 k-points, 196 bands, k·p interpolation between the k-points): 3.7 min on 4 vCPUs (AMD EPYC)."]}}